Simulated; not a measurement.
{"formula": "CaIn2Te4", "space_group": "I4/m", "property": "spin–orbit splittings at the band edges", "method": {"name": "r²SCAN with spin–orbit coupling", "program": "dft", "known_error": "In our tests on 11 semiconductors with no atom heavier than tellurium, r²SCAN's split-off energies were typically 5% under the measured ones (in Carrier and Wei, arXiv:cond-mat/0403409), while its gaps are usually too narrow, and its spin splittings have had only one test against measurement (Sakano et al., arXiv:1205.3005)."}, "notes": ["The bands, and so the gap, were made self-consistent with spin–orbit coupling, with no atom moved.", "The crystal has an inversion, which with time reversal keeps every level twofold, so no band's spins are split.", "Coordinates of k are in the reciprocal axes of the conventional cell.", "The remaining notes are on the crystal's structure and ground state.", "The gap in r²SCAN+rVV10 is typically 20 to 30% too narrow, by our tests.", "With spin–orbit coupling a gap in r²SCAN+rVV10 is usually too narrow, so it needn't be nearer the real one than the gap without."], "structure": {"cell": {"a": 8.396, "c": 7.19}, "sites": [["Ca", "2a", 0, 0, 0], ["In", "4d", 0, 0.5, 0.25], ["Te", "8h", 0.1898, 0.3246, 0]], "relaxed_in": "r²SCAN+rVV10", "starting_structure": "a calculated one from the Alexandria database"}, "values": {"r²SCAN_gap_without_the_coupling_eV": 1.32, "r²SCAN_gap_with_the_coupling_eV": 1.11, "valence_top_at": "Γ", "conduction_bottom_at": "zone-boundary point k = (1, 0, 0)", "valence_spin_splitting_meV": 0, "valence_spin_splitting_coefficient_α_eV_Å": 0, "conduction_spin_splitting_meV": 0, "conduction_spin_splitting_coefficient_α_eV_Å": 0}, "ground_state": {"method": "r²SCAN+rVV10", "program": "dft", "energy_above_hull_meV_per_atom": 92, "magnetic_order": "none"}, "notes_on_the_results": {"notes": ["Without the coupling, the valence edge at Γ has three levels within 180 meV. With it, the second pair of levels there lies 140 meV lower than the first, and the third 742 meV lower. The closest fit to one threefold level has a split-off energy of 657 meV. That doesn't count as a value, since without the coupling another level lies 405 meV lower, and the coupling here may be strong enough to mingle the two.", "Without the coupling, the conduction edge isn't a threefold level that lies clear of the other bands, so it gets no split-off energy.", "The remaining notes are on the crystal's structure and ground state.", "Another structure of this formula, one built by analogy with a form of SrIn₂Te₄, in space group Cccm, lies 59 meV per atom below the crystal."]}, "run_times": {"this_property": ["r²SCAN single point, 2 runs (7 atoms): 6 s (32 k-points) and 9 s (192 k-points) on 4 vCPUs (Intel Xeon).", "r²SCAN single point with band energies, 2 runs (7 atoms, 32 k-points): 5 s (bands at 6 k-points) and 12 s (bands at 41 k-points) on 4 vCPUs (Intel Xeon).", "r²SCAN+SOC single point with band energies (7 atoms, 32 k-points, with a search for the band edges over many further k-points): 7 s on 16 vCPUs (AMD EPYC).", "Together these used 4.0 vCPU-minutes."]}}